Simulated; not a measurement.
{"formula": "CuCo3S8", "space_group": "R-3", "property": "electric field gradients and quadrupole couplings", "method": {"name": "r²SCAN", "program": "dft", "known_error": "In our tests on 74 crystals, none a known magnet or with a U, 83 quadrupole couplings lay typically 10% from the measured ones, but small ones can be far off, and in four salts with nearly degenerate d orbitals Fe's Mössbauer splittings were mostly 1.6 to 3 times too large."}, "notes": ["The gradients are for atoms at rest. Vzz is the tensor's principal value of largest size. A coupling is the size of eQVzz/h, for the isotope's tabulated quadrupole moment Q (Stone, IAEA, INDC(NDS)-0833, 2021). A site's number counts its element's sites in the structure's order.", "The gradients are those of the magnetic state, whose order, uneven filling of the orbitals or slight distortion can give a site a gradient or an asymmetry that the structure's symmetry forbids. Where it makes a site's atoms differ, the largest is given. An NQR line leaves out the hyperfine field of that order, which would split it.", "The remaining notes are on the crystal's structure and ground state.", "Without a U, r²SCAN can turn an insulating sulfide or selenide with moments into a metal, as r²SCAN did GaV₄S₈ in our tests, though most such metals had no gap in HSE06 either.", "r²SCAN can give a metal moments that are too large, or that the real one lacks, and can choose the wrong order."], "caution": "Some of these results are doubtful; see the notes after them.", "values": {"sites": {"Cu": {"Vzz_1e21_V_per_m2": 0.69, "asymmetry": 0.0, "Vzz_axis": "along c", "isotope": "63Cu", "quadrupole_coupling_size_MHz": 3.7, "highest_NQR_line_MHz": 1.85}, "Co": {"Vzz_1e21_V_per_m2": 1.89, "asymmetry": 0.98, "isotope": "59Co", "quadrupole_coupling_size_MHz": 19.2, "highest_NQR_line_MHz": 3.69}, "S1": {"Vzz_1e21_V_per_m2": 17.3, "asymmetry": 0.0, "isotope": "33S", "quadrupole_coupling_size_MHz": 29.0, "highest_NQR_line_MHz": 14.5}, "S2": {"Vzz_1e21_V_per_m2": 17.9, "asymmetry": 0.29, "isotope": "33S", "quadrupole_coupling_size_MHz": 30.0, "highest_NQR_line_MHz": 15.2}}}, "structure": {"cell": {"a": 7.911, "c": 9.626}, "sites": [["Cu", "3a", 0, 0, 0], ["Co", "9e", 0.5, 0, 0], ["S", "6c", 0, 0, 0.3903], ["S", "18f", 0.0215, 0.2691, 0.8649]], "relaxed_in": "r²SCAN", "starting_structure": "a calculated one from the Open Quantum Materials Database"}, "ground_state": {"method": "r²SCAN", "program": "dft", "energy_above_hull_meV_per_atom": 34, "magnetic_order": "ferromagnetic"}, "notes_on_the_results": {"notes": ["By Löwdin's projections, Cu's d orbitals hold 9.67 electrons, and dxy + dx²−y² − (dxz + dyz)/2 − dz² is −0.01, with z along the axis of Vzz. These counts move charge from anions to cations, so they compare only between sites with like neighbours, and to about 0.03 electron. A positive imbalance makes Vzz more positive, but uneven p orbitals, which aren't counted, often outweigh it.", "At Co, S1 and S2, a coarser mesh of k-points may change the gradient by up to a quarter, or by 0.04 × 10²¹ V/m² where it is small.", "Where the asymmetry is near 1, Vzz's sign and axis say little."]}, "run_times": {"this_property": ["r²SCAN single point with electric field gradients, 2 runs (12 atoms, spin-polarised): 25 s (500 k-points) and 45 s (1,024 k-points) on 16 vCPUs (AMD EPYC).", "r²SCAN single point (12 atoms, 648 k-points, spin-polarised): 53 s on 16 vCPUs (AMD EPYC).", "Together these used 33 vCPU-minutes."]}}